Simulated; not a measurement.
{"formula": "EuRe2O8", "space_group": "P-3m1", "property": "relaxed structure and formation energy", "method": {"name": "r²SCAN+rVV10", "program": "our DFT code", "known_error": "On layered crystals in our tests, it missed measured formation enthalpies by 0.08 eV per atom and volumes by 1.9% on average. Its competing phases and elements may have used any of our builds. Put on one zero, their energies agreed within 0.13 meV per atom in nine of ten, but about one magnetic run in fifty ended in another state."}, "notes": ["The values with spin–orbit coupling rest on a further run, with no atom moved and the spins started along c. All the others leave it out. In our tests on six compounds, our DFT code and VASP differed by 0.01 eV per atom on average in the coupling's effect on the formation energy.", "The hull is built from a list of measured and predicted phases of these elements, in the same method. Most of those were relaxed by a learned potential and then loosely by DFT, which in a few left the potential's cell as it was.", "In our tests the cohesive energies of 22 transition metals missed by 0.4 eV per atom on average, and a compound carries its elements' errors in proportion.", "A label such as O1 counts that element's sites, in the structure's order.", "r²SCAN can make the volume of a compound of divalent Eu 5% too small.", "r²SCAN+rVV10 can choose the wrong magnetic order, or give one to a crystal that really has none."], "caution": "Some of these results are doubtful; see the notes after them.", "structure": {"cell": {"a": 6.465, "c": 4.835}, "sites": [["Eu", "1a", 0, 0, 0], ["Re", "2d", "1/3", "2/3", 0.3632], ["O", "2d", "1/3", "2/3", 0.7175], ["O", "6i", 0.1852, 0.8148, 0.2553]], "relaxed_in": "r²SCAN+rVV10", "before_relaxation": {"source": "a calculated one from the Materials Project", "space_group": "P-3", "cell": {"a": 6.372, "c": 6.525}, "sites": [["Eu", "1a", 0, 0, 0], ["Re", "2d", "1/3", "2/3", 0.3023], ["O", "2d", "1/3", "2/3", 0.5681], ["O", "6g", 0.1453, 0.3684, 0.213]]}}, "values": {"formation_energy_eV_per_atom": -2.16, "energy_above_hull_meV_per_atom": 2, "cohesive_energy_eV_per_atom": 5.9, "band_gap_eV": 0.08, "gap_is_direct": false, "least_direct_gap_eV": 0.12, "density_g_per_cm3": 6.19, "volume_Å3_per_atom": 15.91, "magnetic_order": "ferromagnetic", "kind_of_order_is_decided_in_this_method": false, "net_moment_μB_per_formula_unit": 7.0, "formation_energy_with_spin_orbit_eV_per_atom": -2.148, "band_gap_with_spin_orbit_eV": 0.0, "dimensions_of_bonding": 2, "is_polar": false, "nearest_neighbours_Å": {"Re–O": 1.71, "Eu–O": 2.41}, "neighbours": {"Eu": "6 O at 2.41 Å [EuO₆ octahedron, angles 84 to 96°]", "Re": "4 O (1 at 1.71 and 3 at 1.74 Å) [ReO₄ tetrahedron]", "O1": "1 Re at 1.71 Å", "O2": "1 Re at 1.74 Å and 1 Eu at 2.41 Å"}, "shortest_distances_of_other_pairs_Å": {"Re–Re": 3.96}, "lowest_mixture_of_other_formulas": [{"formula": "EuRe3O12", "space_group": "P6_3/m", "share_of_atoms": 0.485, "formation_energy_eV_per_atom": -2.035, "structure_is_by_analogy": true}, {"formula": "Eu2ReO6", "space_group": "P2_12_12_1", "share_of_atoms": 0.273, "formation_energy_eV_per_atom": -2.731, "structure_is_by_analogy": true}, {"formula": "ReO3", "space_group": "Im-3", "share_of_atoms": 0.242, "formation_energy_eV_per_atom": -1.776, "structure_is_from": "the Materials Project"}], "energy_above_that_mixture_meV_per_atom": 2}, "notes_on_the_results": {"notes": ["DFT reaches this structure both by itself and after a learned potential has taken the relaxation's first steps. No distortion of lower symmetry was looked for, except any that an order of spins or orbitals brings, so the crystal may be unstable against one.", "The crystal's relaxation began in space group P-3 with 11 atoms in the primitive cell, and ended within 0.03 Å of the higher symmetry of space group P-3m1.", "Through its 6 O, Eu shares corners with 6 Re. Through its 4 O, Re shares corners with 3 Eu.", "The strongest bonds, judged by their lengths, form layers, and the shortest contact between those is O–O at 3.08 Å.", "The formation energy is relative to distorted bcc Eu (antiferromagnetic in r²SCAN+rVV10), hcp Re and O₂ molecules.", "The magnetic order is undecided, since the lowest states are too close to rank with confidence.", "The band gap is indirect, from M to A. Both edges of the gap belong to the majority spin. The least direct gap within one spin lies at A. r²SCAN puts europium's filled 4f states too high, so the real gap may be much wider than r²SCAN's.", "With spin–orbit coupling it has no gap, as the valence and conduction bands, of both spins together, touch."]}, "run_times": {"relaxation_and_ground_state": ["Our DFT code, r²SCAN+rVV10 single point, 7 runs (11 atoms, spin-polarised): from 7 s (180 k-points, light settings) to 16 s (4×4×4 k-mesh) on 4 vCPUs (AMD EPYC), summing to 83 s.", "Our DFT code, r²SCAN+rVV10 single point, 13 runs (spin-polarised): from 6 s (11 atoms, 288 k-points) to 19 s (22 atoms, 144 k-points, light settings) on 16 vCPUs (AMD EPYC), summing to 2.0 min.", "Our DFT code, r²SCAN+rVV10 relaxation, 10 runs (spin-polarised): from 7 s (11 atoms, 96 k-points, 2 steps) to 35 s (22 atoms, 48 k-points, 13 steps) on 16 vCPUs (AMD EPYC), summing to 2.8 min.", "Our DFT code, r²SCAN+rVV10 single point with band energies, 3 runs (11 atoms, spin-polarised): from 9 s (175 k-points, bands at 13 k-points) to 30 s (576 k-points, bands at 170 k-points) on 16 vCPUs (AMD EPYC), summing to 53 s.", "Our DFT code, r²SCAN+rVV10+SOC single point with band energies (11 atoms, 175 k-points, bands at 13 k-points): 15 s on 16 vCPUs (AMD EPYC).", "Together these used 1.7 vCPU-hours."]}}